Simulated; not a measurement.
{"formula": "CoIr3", "space_group": "C2/m", "property": "plasma frequency and Fermi velocity", "method": {"name": "r²SCAN", "program": "The DFT code and BoltzTraP2 26.3.1", "known_error": "In our tests on 28 metals, its plasma frequencies missed the measured ones by 13% in the median and were mostly too high, most of all in the magnets Fe and FeSn, at 1.7 and 2.6 times the measured."}, "notes": ["BoltzTraP2 interpolated the bands from 5075 irreducible k-points. The sums over the Fermi surface are at 300 K, without spin–orbit coupling. The plasma frequency is Drude's, unscreened. All electrons are taken to have one mean free path λ, which isn't calculated. Correlations that make electrons heavier are left out.", "These are the figures of the magnetic order that is given, and can change much with that order.", "The remaining notes are on the crystal's structure and ground state.", "r²SCAN puts the magnetic metals Cr, Fe and Co too low in energy beside many of their compounds, so one that has been made can seem unstable, most of all where that element is among its competing phases.", "r²SCAN can give a metal moments that are too large, or that the real one lacks, and can choose the wrong order."], "structure": {"cell": {"a": 8.836, "b": 2.693, "c": 4.62, "beta": 100.29}, "sites": [["Co", "2a", 0, 0, 0], ["Ir", "2d", 0, 0.5, 0.5], ["Ir", "4i", 0.2507, 0, 0.7532]], "relaxed_in": "r²SCAN", "starting_structure": "a calculated one from the Alexandria database"}, "values": {"plasma_frequency_eV": 5.18, "rms_fermi_velocity_1e5_m_per_s": 4.15, "resistivity_times_mean_free_path_1e-16_ohm_m2": 8.45, "lowest_plasma_frequency_eV": 3.6, "highest_plasma_frequency_eV": 6.92, "resistivity_times_mean_free_path_along_best_axis_1e-16_ohm_m2": 5.09, "resistivity_times_mean_free_path_along_worst_axis_1e-16_ohm_m2": 14.6}, "ground_state": {"method": "r²SCAN", "program": "dft", "energy_above_hull_meV_per_atom": 4, "magnetic_order": "antiferromagnetic"}, "notes_on_the_results": {"notes": ["The plasma frequency is 6.92 eV along b, 4.44 normal to the ab plane and 3.60 along a, with a root mean square of 5.18. On their own k-mesh, these sums have 0.81 states per eV and atom at the Fermi level.", "The resistivity times λ is 5.09 × 10⁻¹⁶ Ω m² along b, 11.1 at 6° from the normal to the ab plane and 14.6 at 6° from a, with a harmonic mean of 8.45."]}, "run_times": {"this_property": ["r²SCAN single point with band energies, 30 runs (16 atoms, 1,080 k-points, spin-polarised): from 83 s (bands at 305 k-points) to 3.4 min (bands at 304 k-points) on 16 vCPUs, summing to 52 min.", "BoltzTraP2, band interpolation and Boltzmann transport, 4 runs (16 atoms, 40 bands): from 9 s (96 irreducible k-points) to 27 s (1,826 irreducible k-points) on 4 vCPUs (AMD EPYC), summing to 59 s.", "BoltzTraP2, band interpolation and Boltzmann transport (16 atoms, 40 bands, 5,075 irreducible k-points): 96 s on 32 vCPUs (Intel Xeon).", "Together these used 15 vCPU-hours."]}}